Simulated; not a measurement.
{"formula": "AgGa", "space_group": "Pnma", "property": "optical response and colour of a metal", "method": {"name": "r²SCAN", "program": "dft", "known_error": "In our tests on 21 metals, its reflectance near 633 nm missed the measured one by 4 percentage points in the median, but by 19 to 28 in copper, TiN and AuAl₂, and in an earlier test by 38 in VN."}, "notes": ["The spectrum is that of independent particles, without local fields or spin–orbit coupling. The free electrons' damping isn't calculated, but taken as 0.1 eV. The transitions between bands are smeared by 0.1 eV, and their lifetimes, which would smooth peaks and dips, are left out.", "A reflectance is a flat surface's at normal incidence, and the colour is that of its mirror reflection in daylight. They and ε are means over polarisations. The film is free-standing and has that mean ε, and the sunlight is AM1.5G. The sphere is far smaller than the wavelength, and a value for a range is a mean over photon energy.", "r²SCAN puts the filled d bands of Ag too high, so any transitions from them begin too low, in a true metal by some tenths of an eV.", "The lowest plasmon is taken as the first energy at which ε₁ rises through zero with an ε₂ under 2, or under 5 if that zero is sharp. The strongest peak of energy loss can lie far higher. Over 8 eV ε₁ often grazes zero, so the plasmon can be many eV wide, and another zero could have counted. Its energy hasn't been tested against measurement."], "structure": {"cell": {"a": 6.555, "b": 3.063, "c": 6.954}, "sites": [["Ag", "4c", 0.0113, 0.25, 0.1773], ["Ga", "4c", 0.1694, 0.25, 0.5445]], "relaxed_in": "r²SCAN", "starting_structure": "a calculated one from the Open Quantum Materials Database"}, "values": {"unscreened_plasma_energy_of_free_electrons_eV": 5.9, "least_unscreened_plasma_energy_over_polarisations_eV": 4.52, "polarisation_of_plasmon_and_onset": "along a", "lowest_plasmon_eV": 11.75, "interband_onset_eV": null, "reflectance_percent": {"450 nm": 75, "550 nm": 73, "633 nm": 73, "650 nm": 72}, "permittivity_at_633_nm": {"ε1": -20, "ε2": 31}, "interband_ε2": {"0.5 eV": 50, "0.75 eV": 37, "1 eV": 44, "1.25 eV": 59, "1.5 eV": 57, "2 eV": 29, "3 eV": 12, "5 eV": 3.2}, "plasmonic_quality_−ε1/ε2_at_633_nm": 0.64, "colour_CIELAB": {"L*": 88, "a*": 1, "b*": -2, "C*": 2}, "sunlight_absorbed_by_an_opaque_piece_percent": 28, "daylight_through_a_10_nm_film_percent": 14, "width_of_hyperbolic_range_eV": 0.0, "absorption_of_a_small_sphere_in_water_um2_per_um3": {"400 to 700 nm": 8.2, "700 to 1350 nm": 2.6}, "mean_interband_ε2_from_800_to_2500_nm": 49}, "ground_state": {"method": "r²SCAN", "program": "dft", "energy_above_hull_meV_per_atom": 27, "magnetic_order": "none"}, "notes_on_the_results": {"notes": ["The free electrons' plasma energy is 5.90 eV (7.3 along a, 5.5 along b and 4.5 along c). The plasmon is given for light polarised along a, where the crystal conducts best. That polarisation's ε₁ first rises through zero at 1.29 eV, but with an ε₂ of 44 that is too damped to count as a plasmon. The lowest zero that is sharp, or has little loss, is the plasmon at 11.75 eV.", "Up to 8 eV, the mean ε₂ of the transitions between bands has a local peak of 61 at 1.4 eV. For light polarised along a, the ε₂ of the transitions between bands is already over 1 at 0.3 eV, the lowest energy that is looked at, so no onset is given. A clear window, in which it stays under 1 just above the plasmon, is looked for only where the plasmon lies under 5 eV.", "At 633 nm, by axis, ε is −27 + 33i along a, −35 + 31i along b and 1.6 + 30i along c. Depending on the polarisation, it reflects 77% along a, 82% along b and 59% along c, a contrast of 23 points.", "The absorption of a small sphere of it in water has no strong, clear peak between 0.5 and 5 eV, but rises to 172 μm² per μm³ by 5 eV. The sphere's plasmon needs ε₁ near −3.5 and a small ε₂.", "From 0.75 eV to 1.63 eV, ε₁ is negative for one polarisation and positive for another, and that is the widest of several such stretches. But to count as hyperbolic it has to be larger in size than ε₂ in both, and no such range is 0.05 eV wide. Within that stretch it comes nearest at 0.96 eV, where ε is −35 + 37i along a, 34 + 64i along b and 15 + 32i along c.", "The remaining notes are on the crystal's structure and ground state.", "The crystal's relaxation began in space group P2_1/m with 8 atoms in the primitive cell, and ended within 0.03 Å of the higher symmetry of space group Pnma."]}, "run_times": {"this_property": ["r²SCAN single point with independent-particle optics (8 atoms, 440 k-points, 42 empty bands, k·p interpolation between the k-points): 88 min on 4 vCPUs (AMD EPYC)."]}}